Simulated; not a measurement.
{"formula": "CaScH5", "space_group": "C2/c", "property": "orbital make-up of the electronic states", "method": {"name": "r²SCAN, with Löwdin's projections of the states", "program": "our DFT code", "known_error": "In our tests on 61 crystals, our DFT code and VASP agreed within 0.05 eV on a centre and 1 point on a share nine times in ten, but another choice of orbitals often changes a share by 10 to 60% of itself, and typically moves a centre by 0.1 eV, or by 0.3 for an early metal's d and 0.7 for a metal's p."}, "notes": ["Our DFT code projects the states on free atoms' orbitals, made orthogonal by Löwdin's method, and our own script averages over energy, so counts and shares are approximate.", "A shell's centre is the mean energy of the middle 80% of its filled states, over all its element's atoms, and its marks are the means around their 10% and 90% points. Its count includes its share of the bonds, so a formally empty shell has one too.", "Energies are from the valence-band top, and states are counted down to −12 eV, or −17 for Sc 3d. A shell may have gaps between its marks, so its centre is a mean and needn't be a level. Weight in a distant band can pull a mark far out, and the centre too.", "The shares of the highest filled and the lowest empty state are means over any states that are degenerate with them. Those within 0.3 eV can differ, since a flatter band nearby can outweigh that state.", "The rest of the states lies in shells that aren't named, such as most elements' outer s, or in no orbital, as between the atoms. Most metals' empty p shells aren't projected on, so their neighbours' counts and shares take in part of that weight.", "The empty d shell of Ca is projected on for the shares, and not for the counts.", "The d shells of Ca and Sc are wide enough to take in part of the neighbours' states, so their weight in the filled states can be too high.", "The remaining notes are on the crystal's structure and ground state.", "The gap in r²SCAN is typically 20 to 30% too narrow, by our tests."], "values": {"filled_shells": {"Sc 3d": {"electrons_per_atom": 1.7, "centre_eV": -2.13, "lower_mark_eV": -3.3, "upper_mark_eV": -1.2}, "H 1s": {"electrons_per_atom": 1.4, "centre_eV": -2.67, "lower_mark_eV": -4.7, "upper_mark_eV": -1.4}}, "shares_within_0.3_eV_of_the_valence_band_top_percent": {"H 1s": 69, "Sc 3d": 24, "Ca 3d": 6, "the rest": 1}, "shares_within_0.3_eV_of_the_conduction_band_bottom_percent": {"Sc 3d": 78, "Ca 3d": 16, "H 1s": 1, "the rest": 5}, "shares_of_the_highest_filled_state_percent": {"H 1s": 71, "Sc 3d": 23, "Ca 3d": 5, "the rest": 1}, "shares_of_the_lowest_empty_state_percent": {"Sc 3d": 79, "Ca 3d": 16, "H 1s": 1, "the rest": 4}}, "structure": {"cell": {"a": 3.888, "b": 14.187, "c": 5.082, "beta": 92.62}, "sites": [["Ca", "4e", 0, 0.1741, 0.25], ["Sc", "4e", 0, 0.4254, 0.25], ["H", "4e", 0, 0.8739, 0.25], ["H", "8f", 0.0036, 0.3141, 0.0073], ["H", "8f", 0.229, 0.463, 0.5953]], "relaxed_in": "r²SCAN", "starting_structure": "a calculated one, made by putting other elements into a structure from the Materials Project or the Crystallography Open Database and relaxing it with the learned potential PET-OMat"}, "ground_state": {"method": "r²SCAN", "program": "our DFT code", "energy_above_hull_meV_per_atom": 34, "magnetic_order": "none"}, "run_times": {"this_property": ["Our DFT code, r²SCAN single point with density of states, 2 runs (14 atoms, 245 k-points, 2,475-point k-mesh for the density of states): 28 to 48 s each on 16 vCPUs (Intel Xeon).", "Of these, the runs added for the analysis of the shells (methods run: r²SCAN) used 7.5 vCPU-minutes.", "Of these, the runs added for the analysis of the band edges (methods run: r²SCAN) used 13 vCPU-minutes.", "A calculation may also rest on runs that weren't added for it."]}}